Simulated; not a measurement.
{"formula": "BiPdSe", "space_group": "P3m1", "property": "plasma frequency and Fermi velocity", "method": {"name": "r²SCAN", "program": "The DFT code and BoltzTraP2 26.3.1", "known_error": "In our tests on 28 metals, its plasma frequencies missed the measured ones by 13% in the median and were mostly too high, most of all in the magnets Fe and FeSn, at 1.7 and 2.6 times the measured."}, "notes": ["BoltzTraP2 interpolated the bands from 336 irreducible k-points. The sums over the Fermi surface are at 300 K, without spin–orbit coupling. The plasma frequency is Drude's, unscreened. All electrons are taken to have one mean free path λ, which isn't calculated. Correlations that make electrons heavier are left out."], "values": {"plasma_frequency_eV": 5.44, "rms_fermi_velocity_1e5_m_per_s": 8.03, "resistivity_times_mean_free_path_1e-16_ohm_m2": 14.2, "lowest_plasma_frequency_eV": 4.59, "highest_plasma_frequency_eV": 5.81, "resistivity_times_mean_free_path_along_best_axis_1e-16_ohm_m2": 12.5, "resistivity_times_mean_free_path_along_worst_axis_1e-16_ohm_m2": 19.6}, "structure": {"cell": {"a": 4.031, "c": 4.923}, "sites": [["Bi", "1a", 0, 0, 0], ["Pd", "1b", "1/3", "2/3", 0.295], ["Se", "1c", "2/3", "1/3", 0.5296]], "relaxed_in": "r²SCAN", "starting_structure": "a calculated one from the Alexandria database"}, "ground_state": {"method": "r²SCAN", "program": "dft", "energy_above_hull_meV_per_atom": 97, "magnetic_order": "none"}, "notes_on_the_results": {"notes": ["The plasma frequency is 5.81 eV in the ab plane and 4.59 along c, with a root mean square of 5.44. On their own k-mesh, these sums have 0.40 states per eV and atom at the Fermi level.", "The resistivity times λ is 12.5 × 10⁻¹⁶ Ω m² in the ab plane and 19.6 along c, with a harmonic mean of 14.2.", "The remaining notes are on the crystal's structure and ground state.", "The crystal lies 97 meV per atom above another structure of this formula, one from the Materials Project in space group P2_13."]}, "run_times": {"this_property": ["r²SCAN single point with band energies, 3 runs (3 atoms, 800 k-points): from 14 s (bands at 131 k-points) to 21 s (bands at 336 k-points) on 4 vCPUs (Intel Xeon), summing to 52 s.", "BoltzTraP2, band interpolation and Boltzmann transport, 2 runs (3 atoms, 3 bands): 8 s (131 irreducible k-points) and 8 s (336 irreducible k-points) on 4 vCPUs (AMD EPYC).", "Together these used 4.5 vCPU-minutes."]}}